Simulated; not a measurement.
{"formula": "PtZnSi", "space_group": "Pnma", "property": "relaxed structure and formation energy", "method": {"name": "r²SCAN", "program": "our DFT code", "known_error": "On alloys and other crystals with few anions or none in our tests, it missed measured formation enthalpies by 0.05 eV per atom and volumes by 1.5% on average. Its competing phases and elements may have used any of our builds. Put on one zero, their energies agreed within 0.13 meV per atom in nine of ten, but about one magnetic run in fifty ended in another state."}, "notes": ["A learned potential took the relaxation's first steps, and DFT finished it. No distortion of lower symmetry was looked for, except any that an order of spins or orbitals brings, so the crystal may be unstable against one.", "The values with spin–orbit coupling rest on a further run, with no atom moved. All the others leave it out. In our tests on six compounds, our DFT code and VASP differed by 0.01 eV per atom on average in the coupling's effect on the formation energy.", "The hull is built from a list of measured and predicted phases of these elements, in the same method. Most of those were relaxed by a learned potential and then loosely by DFT, which in a few left the potential's cell as it was.", "In our tests the cohesive energies of 22 transition metals missed by 0.4 eV per atom on average, and a compound carries its elements' errors in proportion.", "The states at the Fermi level are averaged over about 0.1 eV.", "The formation energy is relative to fcc Pt, hcp Zn and diamond Si."], "values": {"formation_energy_eV_per_atom": -0.486, "energy_above_hull_meV_per_atom": 37, "cohesive_energy_eV_per_atom": 4.43, "band_gap_eV": 0.0, "states_at_fermi_level_per_eV_per_atom": 0.21, "unenhanced_sommerfeld_coefficient_mJ_per_K2_per_mol_of_atoms": 0.49, "density_g_per_cm3": 10.76, "volume_Å3_per_atom": 14.84, "magnetic_order": "none", "formation_energy_with_spin_orbit_eV_per_atom": -0.474, "band_gap_with_spin_orbit_eV": 0.0, "states_at_fermi_level_with_spin_orbit_per_eV_per_atom": 0.21, "dimensions_of_bonding": 3, "is_polar": false, "nearest_neighbours_Å": {"Pt–Si": 2.44, "Pt–Zn": 2.66}, "neighbours": {"Pt": "4 Si (1 at 2.44, 2 at 2.45 and 1 at 2.48 Å) and 5 Zn (2 at 2.66, 2 at 2.72 and 1 at 2.77 Å)", "Zn": "5 Pt (2 at 2.66, 2 at 2.72 and 1 at 2.77 Å), 6 Si (3 at 2.72 to 2.78 and 3 at 3.20 to 3.27 Å) and 2 Zn at 3.03 Å", "Si": "4 Pt (1 at 2.44, 2 at 2.45 and 1 at 2.48 Å), 6 Zn (3 at 2.72 to 2.78 and 3 at 3.20 to 3.27 Å) and 2 Si at 2.80 Å"}, "shortest_distances_of_other_pairs_Å": {"Pt–Pt": 3.41}, "lowest_mixture_of_other_formulas": [{"formula": "Pt3Zn2Si4", "space_group": "P1", "share_of_atoms": 0.652, "formation_energy_eV_per_atom": -0.51, "structure_is_from": "our own calculations"}, {"formula": "PtZn3", "space_group": "I4/mmm", "share_of_atoms": 0.232, "formation_energy_eV_per_atom": -0.441, "structure_is_from": "the Materials Project"}, {"formula": "Pt4ZnSi3", "space_group": "Pm", "share_of_atoms": 0.116, "formation_energy_eV_per_atom": -0.703, "structure_is_by_analogy": true}], "energy_above_that_mixture_meV_per_atom": 30}, "structure": {"cell": {"a": 6.089, "b": 3.734, "c": 7.832}, "sites": [["Pt", "4c", 0.217, 0.25, 0.1515], ["Zn", "4c", 0.4577, 0.25, 0.8514], ["Si", "4c", 0.3397, 0.25, 0.4533]], "relaxed_in": "r²SCAN", "before_relaxation": {"source": "a calculated one from the Alexandria database", "space_group": "Pnma", "cell": {"a": 6.086, "b": 3.801, "c": 7.889}, "sites": [["Pt", "4c", 0.2155, 0.25, 0.1516], ["Zn", "4c", 0.4587, 0.25, 0.8493], ["Si", "4c", 0.3372, 0.25, 0.4556]]}}, "notes_on_the_results": {"notes": ["The crystal lies 37 meV per atom above another structure of this formula, one built by analogy with a form of PtBeSi, in space group Pnma too but with its atoms arranged differently. That structure has a formation energy of −0.523 eV per atom and 15.8 Å³ per atom, and is listed with 12 atoms in its primitive cell. On its own mesh of k-points, that structure's gap is zero in r²SCAN.", "The relaxed crystal is itself among the listed phases, one from Alexandria.", "No lower state came from starting with parallel spins."]}, "run_times": {"relaxation_and_ground_state": ["The learned potential PET-MAD, first guess at the structure, which DFT may not use (12 atoms): 21 s on 4 vCPUs (AMD EPYC).", "Our DFT code, r²SCAN single point, 5 runs (12 atoms): from 13 s (200 k-points, light settings) to 36 s (200 k-points, spin-polarised, light settings) on 4 vCPUs, summing to 2.0 min.", "Our DFT code, r²SCAN relaxation (12 atoms, 240 k-points, 6 steps): 8 s on 16 vCPUs (AMD EPYC).", "Our DFT code, r²SCAN relaxation (12 atoms, 500 k-points, 4 steps): 3 s on one H100 GPU.", "Our DFT code, r²SCAN single point with band energies (12 atoms, 240 k-points, bands at 230 k-points): 7 s on 16 vCPUs (AMD EPYC).", "Our DFT code, r²SCAN single point with density of states (12 atoms, 108 k-points, 864-point k-mesh for the density of states): 6 s on 16 vCPUs (AMD EPYC).", "Our DFT code, r²SCAN+SOC single point with density of states (12 atoms, 108 k-points, 864-point k-mesh for the density of states): 16 s on 16 vCPUs (AMD EPYC).", "Together these used 19 vCPU-minutes and 3 s of an H100."]}}